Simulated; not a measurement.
{"formula": "Na4Au2BiAs", "space_group": "Amm2", "property": "relaxed structure and formation energy", "method": {"name": "r²SCAN", "program": "our DFT code", "known_error": "On compounds other than oxides and halides in our tests, it missed measured formation enthalpies by 0.06 eV per atom and volumes by 1.6% on average. Its competing phases and elements may have used any of our builds. Put on one zero, their energies agreed within 0.13 meV per atom in nine of ten, but about one magnetic run in fifty ended in another state."}, "notes": ["A learned potential took the relaxation's first steps, and DFT finished it. No distortion of lower symmetry was looked for, except any that an order of spins or orbitals brings, so the crystal may be unstable against one.", "The values with spin–orbit coupling rest on a further run, with no atom moved. All the others leave it out. In our tests on six compounds, our DFT code and VASP differed by 0.01 eV per atom on average in the coupling's effect on the formation energy.", "The hull is built from a list of measured and predicted phases of these elements, in the same method. Most of those were relaxed by a learned potential and then loosely by DFT, which in a few left the potential's cell as it was.", "In our tests the cohesive energies of 22 transition metals missed by 0.4 eV per atom on average, and a compound carries its elements' errors in proportion.", "Without spin–orbit coupling, which lowers free atoms of Tl, Pb, Bi and Po, the cohesive energy is too high.", "A label such as Na1 counts that element's sites, in the structure's order.", "Our list of phases has no other structure of this formula, so none was compared.", "Its two gaps alone don't show whether spin–orbit coupling has inverted the bands.", "Without spin–orbit coupling, the gap in r²SCAN of a compound of Pb, Bi or Po can be far wider than the real one, as it is in PbTe and Bi₂Te₃.", "With spin–orbit coupling a gap in r²SCAN is usually too narrow, unless the bands are inverted, so it needn't be nearer the real one than the gap without."], "caution": "Some of these results are doubtful; see the notes after them.", "structure": {"cell": {"a": 5.787, "b": 9.127, "c": 7.46}, "sites": [["Na", "4d", 0, 0.1744, 0], ["Na", "4e", 0.5, 0.1868, 0.315], ["Au", "4c", 0.2502, 0, 0.688], ["Bi", "2a", 0, 0, 0.3711], ["As", "2b", 0.5, 0, 0.9632]], "relaxed_in": "r²SCAN", "before_relaxation": {"source": "a calculated one from the Open Quantum Materials Database", "space_group": "Amm2", "cell": {"a": 5.831, "b": 9.079, "c": 7.333}, "sites": [["Na", "4d", 0, 0.1771, 0], ["Na", "4e", 0.5, 0.1873, 0.3301], ["Au", "4c", 0.2518, 0, 0.6912], ["Bi", "2a", 0, 0, 0.3674], ["As", "2b", 0.5, 0, 0.9768]]}}, "values": {"formation_energy_eV_per_atom": -0.51, "energy_above_hull_meV_per_atom": 11, "cohesive_energy_eV_per_atom": 2.55, "band_gap_eV": 0.55, "gap_is_direct": false, "least_direct_gap_eV": 0.6, "density_g_per_cm3": 6.49, "volume_Å3_per_atom": 24.63, "magnetic_order": "none", "formation_energy_with_spin_orbit_eV_per_atom": -0.499, "band_gap_with_spin_orbit_eV": 0.36, "least_direct_gap_with_spin_orbit_eV": 0.37, "dimensions_of_bonding": 3, "is_polar": true, "nearest_neighbours_Å": {"Au–As": 2.51, "Au–Bi": 2.77, "Na–As": 3.07, "Na–Bi": 3.12}, "neighbours": {"Na1": "2 Bi at 3.12 and 3.19 Å, 4 Au (2 at 3.17 and 2 at 3.59 Å), 5 Na (1 at 3.18, 2 at 3.45 and 2 at 3.73 Å) and 2 As at 3.31 Å", "Na2": "2 As at 3.07 and 3.13 Å, 4 Au (2 at 3.34 and 2 at 3.57 Å), 2 Bi at 3.38 Å and 5 Na (1 at 3.41, 2 at 3.45 and 2 at 3.73 Å)", "Au": "1 As at 2.51 Å, 1 Bi at 2.77 Å, 2 Au at 2.89 and 2.90 Å and 8 Na at 3.17 to 3.59 Å", "Bi": "2 Au at 2.77 Å (63° apart) and 8 Na (2 at 3.12, 2 at 3.19 and 4 at 3.38 Å)", "As": "2 Au at 2.51 Å (70° apart) and 8 Na (2 at 3.07, 2 at 3.13 and 4 at 3.31 Å)"}, "lowest_mixture_of_other_formulas": [{"formula": "Na2AuAs", "space_group": "Cmcm", "share_of_atoms": 0.5, "formation_energy_eV_per_atom": -0.589, "structure_is_from": "the Materials Project"}, {"formula": "Na2AuBi", "space_group": "Cmcm", "share_of_atoms": 0.5, "formation_energy_eV_per_atom": -0.452, "structure_is_from": "the Materials Project"}], "energy_above_that_mixture_meV_per_atom": 11}, "notes_on_the_results": {"notes": ["With a gap as narrow as this crystal's, r²SCAN can put the wrong valley lowest, as it does in Ge.", "The formation energy is relative to bcc Na, fcc Au, rhombohedral Bi and black As (not its usual form).", "The relaxed crystal is itself among the listed phases, one from OQMD.", "No moments survive from a start with parallel spins.", "The band gap is indirect, from a point near k = (0, 0, 0.56) to the zone-boundary point k = (0, 1, 0). The least direct gap lies at the zone-boundary point k = (0, 1, 0). Here k is in the reciprocal axes of the conventional cell."]}, "run_times": {"relaxation_and_ground_state": ["The learned potential PET-MAD, first guess at the structure, which DFT may not use (8 atoms): 11 s on 4 vCPUs (Intel Xeon).", "Our DFT code, r²SCAN single point, 4 runs (8 atoms): from 19 s (72 k-points) to 28 s (200 k-points) on 4 vCPUs (Intel Xeon), summing to 94 s.", "Our DFT code, r²SCAN relaxation (8 atoms, 96 k-points, 5 steps): 27 s on 4 vCPUs (Intel Xeon).", "Our DFT code, r²SCAN single point with band energies, 2 runs (8 atoms, 144 k-points): 35 s (bands at 119 k-points) and 41 s (bands at 59 k-points) on 4 vCPUs (Intel Xeon).", "Our DFT code, r²SCAN+SOC single point with band energies, 2 runs (8 atoms, 72 k-points): 6 s (bands at 11 k-points) and 21 s (with a search for the band edges over many further k-points) on 16 vCPUs.", "Together these used 21 vCPU-minutes."]}}